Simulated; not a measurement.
{"formula": "KHg2RhBr8", "space_group": "P-1", "property": "orbital make-up of the electronic states", "method": {"name": "r²SCAN+rVV10, with Löwdin's projections of the states", "program": "our DFT code", "known_error": "In our tests on 61 crystals, our DFT code and VASP agreed within 0.05 eV on a centre and 1 point on a share nine times in ten, but another choice of orbitals often changes a share by 10 to 60% of itself, and typically moves a centre by 0.1 eV, or by 0.3 for an early metal's d and 0.7 for a metal's p."}, "notes": ["Our DFT code projects the states on free atoms' orbitals, made orthogonal by Löwdin's method, and our own script averages over energy, so counts and shares are approximate.", "A shell's centre is the mean energy of the middle 80% of its filled states, over all its element's atoms, and its marks are the means around their 10% and 90% points. Its count includes its share of the bonds, so a formally empty shell has one too.", "Energies are from the valence-band top, and states are counted down to −12 eV, or −17 for K 3p, Hg 5d and Br 4p. A shell may have gaps between its marks, so its centre is a mean and needn't be a level. Weight in a distant band can pull a mark far out, and the centre too.", "The shares of the highest filled and the lowest empty state are means over any states that are degenerate with them. Those within 0.3 eV can differ, since a flatter band nearby can outweigh that state.", "The rest of the states lies in shells that aren't named, such as most elements' outer s, or in no orbital, as between the atoms. Most metals' empty p shells aren't projected on, so their neighbours' counts and shares take in part of that weight.", "These states are calculated without spin–orbit coupling, which would split Br 4p and Hg 5d.", "The remaining notes are on the crystal's structure and ground state.", "In our tests on compounds of Rh, Ir, Pd, Pt or Au with oxygen or a halogen, the gap in r²SCAN+rVV10 was typically 30 to 50% narrower than HSE06's, which may itself be too wide."], "caution": "The crystal's structure or ground state is in some doubt; see the notes after the results.", "structure": {"cell": {"a": 6.639, "b": 6.689, "c": 8.595, "alpha": 70.12, "beta": 82.09, "gamma": 79.86}, "sites": [["K", "1a", 0, 0, 0], ["Hg", "2i", 0.5019, 0.5686, 0.2247], ["Rh", "1g", 0, 0.5, 0.5], ["Br", "2i", 0.0708, 0.5162, 0.7736], ["Br", "2i", 0.1666, 0.8273, 0.3584], ["Br", "2i", 0.3364, 0.2762, 0.4889], ["Br", "2i", 0.4723, 0.8002, 0.9136]], "relaxed_in": "r²SCAN+rVV10", "starting_structure": "a calculated one from the Alexandria database"}, "values": {"filled_shells": {"K 3p": {"electrons_per_atom": 6.0, "centre_eV": -12.42, "lower_mark_eV": -12.5, "upper_mark_eV": -12.4}, "Hg 5d": {"electrons_per_atom": 10.0, "centre_eV": -5.94, "lower_mark_eV": -6.3, "upper_mark_eV": -4.7}, "Rh 4d": {"electrons_per_atom": 7.8, "centre_eV": -2.05, "lower_mark_eV": -4.0, "upper_mark_eV": -0.2}, "Br 4p": {"electrons_per_atom": 5.4, "centre_eV": -2.08, "lower_mark_eV": -4.4, "upper_mark_eV": -0.6}}, "shares_within_0.3_eV_of_the_valence_band_top_percent": {"Br 4p": 54, "Rh 4d": 43, "Hg 5d": 2, "the rest": 1}, "shares_within_0.3_eV_of_the_conduction_band_bottom_percent": {"Br 4p": 46, "Rh 4d": 44, "the rest": 10}, "shares_of_the_highest_filled_state_percent": {"Br 4p": 60, "Rh 4d": 38, "Hg 5d": 2, "the rest": 1}, "shares_of_the_lowest_empty_state_percent": {"Rh 4d": 47, "Br 4p": 44, "the rest": 8}}, "ground_state": {"method": "r²SCAN+rVV10", "program": "our DFT code", "energy_above_hull_meV_per_atom": 33, "magnetic_order": "none"}, "notes_on_the_results": {"notes": ["The highest energy at which K 3p holds most of the states is −12.33 eV, and the next band begins 5.95 eV above that.", "The remaining notes are on the crystal's structure and ground state.", "The crystal's relaxation moved far from the starting structure."]}, "run_times": {"this_property": ["Our DFT code, r²SCAN+rVV10 single point with density of states (12 atoms, 48 k-points, 567-point k-mesh for the density of states): 86 s on 16 vCPUs (Intel Xeon)."]}}